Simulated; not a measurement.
{"formula": "IrBi4", "space_group": "R-3m", "property": "Mössbauer parameters", "of": {"nucleus": "193Ir"}, "method": {"name": "r²SCAN+rVV10", "program": "dft", "known_error": "These runs use's own PAW data, which differ from the ground state's."}, "notes": ["Spin–orbit coupling is left out, which can move the gradients at and beside Ir and Bi. In our tests it moved some heavy elements' by next to nothing, and Bi's in Bi₂Se₃ by over half."], "values": {"sites": {"Ir1": {"isomer_shift_mm_per_s": -0.74, "quadrupole_splitting_mm_per_s": -1.05, "Vzz_1e21_V_per_m2": -6.46, "asymmetry": 0.58, "Vzz_axis": "at 36° to its shortest bond (to Bi)"}, "Ir2": {"isomer_shift_mm_per_s": -0.55, "quadrupole_splitting_mm_per_s": -0.9, "Vzz_1e21_V_per_m2": -5.87, "asymmetry": 0.02, "Vzz_axis": "at 31° to its shortest bond (to Bi)"}}, "mean_isomer_shift_mm_per_s": -0.61}, "structure": {"cell": {"a": 26.141, "c": 7.252}, "sites": [["Ir", "9d", 0.5, 0, 0.5], ["Ir", "18f", 0.1686, 0, 0], ["Bi", "18h", 0.0556, 0.9444, 0.8311], ["Bi", "18h", 0.0885, 0.9115, 0.2478], ["Bi", "36i", 0.0469, 0.4594, 0.7785], ["Bi", "36i", 0.0594, 0.2355, 0.6879]], "relaxed_in": "r²SCAN+rVV10", "starting_structure": "a measured one from the Crystallography Open Database"}, "ground_state": {"method": "r²SCAN+rVV10", "program": "dft", "energy_above_hull_meV_per_atom": 66, "magnetic_order": "none"}, "notes_on_the_results": {"notes": ["The parameters are for atoms at rest. Velocities are for the γ ray of 73 keV. The splitting has the sign of eQVzz, for the ground level's tabulated quadrupole moment Q of +751 mb (Stone, IAEA, INDC(NDS)-0833, 2021). A site's number counts its element's sites in the structure's order.", "By Löwdin's projections in the DFT code, Ir1's d orbitals hold 8.22 electrons, and dxy + dx²−y² − (dxz + dyz)/2 − dz² is +0.01, with z along the axis of Vzz; Ir2's d orbitals hold 8.18 electrons, and dxy + dx²−y² − (dxz + dyz)/2 − dz² is 0.00, with z along the axis of Vzz. These counts move charge from anions to cations, so they compare only between sites with like neighbours, and to about 0.03 electron. A positive imbalance makes Vzz more positive, but uneven p orbitals, which aren't counted, often outweigh it.", "The isomer shift is against Ir metal, from the density at the nucleus by a straight line that is fitted to the measured shifts of 7 sites. So few sites make the known error itself unsure, and five of them are complex ions, which we calculated in salts of our own choice."]}, "run_times": {"this_property": ["r²SCAN+rVV10 single point with electric field gradients (45 atoms, 112 k-points): 87 s on 16 vCPUs (Intel Xeon).", "r²SCAN+rVV10 single point with electric field gradients on a coarser k-mesh as a check (45 atoms, 54 k-points): 1.8 min on 16 vCPUs (Intel Xeon).", "r²SCAN+rVV10 single point (45 atoms, 64 k-points): 2.6 min on 16 vCPUs (AMD EPYC).", "Together these used 93 vCPU-minutes."]}}